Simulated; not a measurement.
{"material": "amorphous B₀.₅Si₀.₅O₀.₃₉N₀.₉₁ on GaN", "family": "amorphous insulators on GaN and silicon carbide", "design": {"channel": "GaN", "host": "Si", "guest": "B", "share": 0.5, "nitrogen": 0.7}, "what": "one periodic stack of amorphous B₀.₅Si₀.₅O₀.₃₉N₀.₉₁ and GaN(0001), with two interfaces", "formula": "Ga120B31H18N181O26Si31", "method": "Quenched from the melt with the learned potential PET-MAD, and partly relaxed in r²SCAN with the channel's inner planes held. The barriers use this stack's line-up, HSE06 edges for the channel, and dielectric-dependent PBE0 edges for the vibrating glass. The channel is two mirrored halves, whose backs are capped with hydrogen and face each other across a gap.", "check_against_measurements": {"summary": "Barriers for holes were compared with 18 photoemission values from three groups, mostly of simple oxides on GaN. A change of insulator within one group's values was 0.63 eV off, against 1.03 eV for predicting no change, but among the metal oxides alone it was hardly better than predicting no change. Barriers for electrons failed the same check (1.6 eV off, no better than no change), and oxynitrides, the interface's own dipole and the other properties are unchecked.", "properties": {"barrier for holes": {"bar": "missed, with an error in a change of 0.63 eV, where 0.5 was allowed and predicting no change gives 1.03", "least_change_taken_as_resolved": "0.65 eV"}}, "failed": {"barrier for electrons": "an error in a change of 1.63 eV, against a bar of 0.50 and 1.60 for predicting no change"}}, "known_limit": "Against 12 measured cases on GaN and SiC, ten of this method's conduction edges were within about 0.8 eV, as often high as low. MgO's was about 3 eV too low, and that of an oxide of Al and Ti 1.5 eV too high. So a change in the barrier for electrons between insulators was no better than predicting none.", "caveats": ["By our own rule, a cell is partly crystallised if its cations' strongest Bragg peak is over half a perfect crystal's. Glassy ones have 0.15 to 0.4 of it, and some lie between.", "The hybrid's gaps of these glasses can miss those of real films by about 2 eV either way. Silica's is 9.9 eV against a measured 8.9 (Afanas'ev and Stesmans, 2000), and MgO's barriers on GaN are 2.3 eV for holes and 0.1 for electrons, against a measured 1.2 and 2.8 (Supardan and colleagues, 2019)."], "against_photoemission": "This very pair wasn't compared. In the check's Si₃N₄ on GaN, the barrier for holes is 0.53 eV above one group's measured value. Nitrogen moves the valence edge, and this design may miss by another amount.", "quench_ps": 13.8, "partly_crystallised": false, "strongest_bragg_peak_of_the_cations": 0.205, "barriers_ev": {"electrons": 4.147, "holes": -1.083}, "r2scan_gap_at_one_k_point_ev": 0.008, "largest_force_left_ev_angstrom": 0.106, "structure_from_learned_potential": {"lattice_angstrom": [[9.567, 5.524, 0.0], [-9.567, 5.524, 0.0], [0.0, 0.0, 47.615]], "sites_fractional": [["Ga", 0.0023, 0.5007, 0.5845], ["Ga", 0.1766, 0.8348, 0.585], ["Ga", 0.0033, 0.9982, 0.5824], ["Ga", 0.1726, 0.3403, 0.587], ["Ga", 0.3415, 0.6687, 0.5858], ["Ga", 0.3338, 0.1572, 0.5935], ["Ga", 0.5096, 0.5059, 0.5919], ["Ga", 0.6707, 0.8357, 0.5877], ["Ga", 0.5069, 0.0028, 0.5841], ["Ga", 0.6747, 0.3281, 0.5922], ["Ga", 0.8404, 0.6708, 0.5885], ["Ga", 0.8411, 0.1645, 0.5908], ["N", 0.172, 0.6637, 0.5737], ["N", 0.3401, 0.0065, 0.5734], ["N", 0.172, 0.1701, 0.5785], ["N", 0.3412, 0.5, 0.576], ["N", 0.5049, 0.8318, 0.5734], ["N", 0.5032, 0.3313, 0.5807], ["N", 0.6709, 0.6671, 0.5751], ["N", 0.8388, 0.0005, 0.5748], ["N", 0.6785, 0.1693, 0.5746], ["N", 0.8337, 0.4999, 0.5762], ["N", 0.0084, 0.835, 0.5743], ["N", 0.0039, 0.3316, 0.5757], ["Ga", 0.1676, 0.6665, 0.533], ["Ga", 0.3345, 0.002, 0.5334], ["Ga", 0.1695, 0.1681, 0.5342], ["Ga", 0.3357, 0.5006, 0.5341], ["Ga", 0.5009, 0.8332, 0.533], ["Ga", 0.5009, 0.333, 0.5367], ["Ga", 0.6665, 0.6662, 0.5346], ["Ga", 0.8321, 0.0002, 0.5336], ["Ga", 0.669, 0.1683, 0.5342], ["Ga", 0.8316, 0.4993, 0.5345], ["Ga", 0.0, 0.8317, 0.5331], ["Ga", 0.9992, 0.3316, 0.534], ["N", 0.0, 0.5, 0.5213], ["N", 0.1667, 0.8333, 0.5213], ["N", 0.0, 0.0, 0.5213], ["N", 0.1667, 0.3333, 0.5213], ["N", 0.3333, 0.6667, 0.5213], ["N", 0.3333, 0.1667, 0.5213], ["N", 0.5, 0.5, 0.5213], ["N", 0.6667, 0.8333, 0.5213], ["N", 0.5, 0.0, 0.5213], ["N", 0.6667, 0.3333, 0.5213], ["N", 0.8333, 0.6667, 0.5213], ["N", 0.8333, 0.1667, 0.5213], ["Ga", 0.0, 0.5, 0.4802], ["Ga", 0.1667, 0.8333, 0.4802], ["Ga", 0.0, 0.0, 0.4802], ["Ga", 0.1667, 0.3333, 0.4802], ["Ga", 0.3333, 0.6667, 0.4802], ["Ga", 0.3333, 0.1667, 0.4802], ["Ga", 0.5, 0.5, 0.4802], ["Ga", 0.6667, 0.8333, 0.4802], ["Ga", 0.5, 0.0, 0.4802], ["Ga", 0.6667, 0.3333, 0.4802], ["Ga", 0.8333, 0.6667, 0.4802], ["Ga", 0.8333, 0.1667, 0.4802], ["N", 0.1667, 0.6667, 0.4667], ["N", 0.3333, 1.0, 0.4667], ["N", 0.1667, 0.1667, 0.4667], ["N", 0.3333, 0.5, 0.4667], ["N", 0.5, 0.8333, 0.4667], ["N", 0.5, 0.3333, 0.4667], ["N", 0.6667, 0.6667, 0.4667], ["N", 0.8333, 1.0, 0.4667], ["N", 0.6667, 0.1667, 0.4667], ["N", 0.8333, 0.5, 0.4667], ["N", 0.0, 0.8333, 0.4667], ["N", 1.0, 0.3333, 0.4667], ["Ga", 0.1667, 0.6667, 0.4256], ["Ga", 0.3333, 1.0, 0.4256], ["Ga", 0.1667, 0.1667, 0.4256], ["Ga", 0.3333, 0.5, 0.4256], ["Ga", 0.5, 0.8333, 0.4256], ["Ga", 0.5, 0.3333, 0.4256], ["Ga", 0.6667, 0.6667, 0.4256], ["Ga", 0.8333, 1.0, 0.4256], ["Ga", 0.6667, 0.1667, 0.4256], ["Ga", 0.8333, 0.5, 0.4256], ["Ga", 0.0, 0.8333, 0.4256], ["Ga", 1.0, 0.3333, 0.4256], ["N", 0.0, 0.5, 0.4122], ["N", 0.1667, 0.8333, 0.4122], ["N", 0.0, 0.0, 0.4122], ["N", 0.1667, 0.3333, 0.4122], ["N", 0.3333, 0.6667, 0.4122], ["N", 0.3333, 0.1667, 0.4122], ["N", 0.5, 0.5, 0.4122], ["N", 0.6667, 0.8333, 0.4122], ["N", 0.5, 0.0, 0.4122], ["N", 0.6667, 0.3333, 0.4122], ["N", 0.8333, 0.6667, 0.4122], ["N", 0.8333, 0.1667, 0.4122], ["Ga", 0.0, 0.5, 0.3711], ["Ga", 0.1667, 0.8333, 0.3711], ["Ga", 0.0, 0.0, 0.3711], ["Ga", 0.1667, 0.3333, 0.3711], ["Ga", 0.3333, 0.6667, 0.3711], ["Ga", 0.3333, 0.1667, 0.3711], ["Ga", 0.5, 0.5, 0.3711], ["Ga", 0.6667, 0.8333, 0.3711], ["Ga", 0.5, 0.0, 0.3711], ["Ga", 0.6667, 0.3333, 0.3711], ["Ga", 0.8333, 0.6667, 0.3711], ["Ga", 0.8333, 0.1667, 0.3711], ["N", 0.1667, 0.6667, 0.3576], ["N", 0.3333, 1.0, 0.3576], ["N", 0.1667, 0.1667, 0.3576], ["N", 0.3333, 0.5, 0.3576], ["N", 0.5, 0.8333, 0.3576], ["N", 0.5, 0.3333, 0.3576], ["N", 0.6667, 0.6667, 0.3576], ["N", 0.8333, 1.0, 0.3576], ["N", 0.6667, 0.1667, 0.3576], ["N", 0.8333, 0.5, 0.3576], ["N", 0.0, 0.8333, 0.3576], ["N", 1.0, 0.3333, 0.3576], ["H", 0.3333, 1.0, 0.3362], ["H", 0.1667, 0.1667, 0.3362], ["H", 0.3333, 0.5, 0.3362], ["H", 0.5, 0.8333, 0.3362], ["H", 0.6667, 0.6667, 0.3362], ["H", 0.6667, 0.1667, 0.3362], ["H", 0.8333, 0.5, 0.3362], ["H", 0.0, 0.8333, 0.3362], ["H", 1.0, 0.3333, 0.3362], ["Ga", 0.0001, 0.5061, 0.0011], ["Ga", 0.1646, 0.8422, 0.9959], ["Ga", 0.0215, 0.0126, 0.0002], ["Ga", 0.1661, 0.34, 0.0089], ["Ga", 0.3346, 0.674, 0.0058], ["Ga", 0.3209, 0.1629, 0.0005], ["Ga", 0.5002, 0.5019, 0.9977], ["Ga", 0.6819, 0.8359, 0.9974], ["Ga", 0.5031, 0.0048, 0.0059], ["Ga", 0.664, 0.3397, 0.9979], ["Ga", 0.8379, 0.6715, 0.0003], ["Ga", 0.8346, 0.1721, 0.9995], ["N", 0.1691, 0.6746, 0.0133], ["N", 0.3338, 0.9987, 0.0128], ["N", 0.1696, 0.1799, 0.018], ["N", 0.3368, 0.5075, 0.0127], ["N", 0.5094, 0.8378, 0.0106], ["N", 0.4928, 0.3304, 0.0118], ["N", 0.6673, 0.6671, 0.0133], ["N", 0.8443, 0.008, 0.0111], ["N", 0.6671, 0.1727, 0.0134], ["N", 0.8308, 0.5021, 0.0144], ["N", 0.0028, 0.8372, 0.0135], ["N", 0.999, 0.3386, 0.0144], ["Ga", 0.1649, 0.6679, 0.0549], ["Ga", 0.3312, 0.999, 0.0549], ["Ga", 0.1666, 0.1662, 0.0574], ["Ga", 0.3361, 0.5009, 0.0561], ["Ga", 0.5032, 0.8344, 0.0555], ["Ga", 0.4996, 0.3328, 0.0537], ["Ga", 0.6676, 0.6666, 0.0542], ["Ga", 0.8356, 0.0013, 0.0536], ["Ga", 0.6683, 0.1699, 0.0551], ["Ga", 0.8321, 0.5004, 0.0548], ["Ga", 0.0, 0.833, 0.0545], ["Ga", 0.9978, 0.3338, 0.0559], ["N", 0.0, 0.5, 0.068], ["N", 0.1667, 0.8333, 0.068], ["N", 0.0, 0.0, 0.068], ["N", 0.1667, 0.3333, 0.068], ["N", 0.3333, 0.6667, 0.068], ["N", 0.3333, 0.1667, 0.068], ["N", 0.5, 0.5, 0.068], ["N", 0.6667, 0.8333, 0.068], ["N", 0.5, 0.0, 0.068], ["N", 0.6667, 0.3333, 0.068], ["N", 0.8333, 0.6667, 0.068], ["N", 0.8333, 0.1667, 0.068], ["Ga", 0.0, 0.5, 0.1091], ["Ga", 0.1667, 0.8333, 0.1091], ["Ga", 0.0, 0.0, 0.1091], ["Ga", 0.1667, 0.3333, 0.1091], ["Ga", 0.3333, 0.6667, 0.1091], ["Ga", 0.3333, 0.1667, 0.1091], ["Ga", 0.5, 0.5, 0.1091], ["Ga", 0.6667, 0.8333, 0.1091], ["Ga", 0.5, 0.0, 0.1091], ["Ga", 0.6667, 0.3333, 0.1091], ["Ga", 0.8333, 0.6667, 0.1091], ["Ga", 0.8333, 0.1667, 0.1091], ["N", 0.1667, 0.6667, 0.1225], ["N", 0.3333, 1.0, 0.1225], ["N", 0.1667, 0.1667, 0.1225], ["N", 0.3333, 0.5, 0.1225], ["N", 0.5, 0.8333, 0.1225], ["N", 0.5, 0.3333, 0.1225], ["N", 0.6667, 0.6667, 0.1225], ["N", 0.8333, 1.0, 0.1225], ["N", 0.6667, 0.1667, 0.1225], ["N", 0.8333, 0.5, 0.1225], ["N", 0.0, 0.8333, 0.1225], ["N", 1.0, 0.3333, 0.1225], ["Ga", 0.1667, 0.6667, 0.1636], ["Ga", 0.3333, 1.0, 0.1636], ["Ga", 0.1667, 0.1667, 0.1636], ["Ga", 0.3333, 0.5, 0.1636], ["Ga", 0.5, 0.8333, 0.1636], ["Ga", 0.5, 0.3333, 0.1636], ["Ga", 0.6667, 0.6667, 0.1636], ["Ga", 0.8333, 1.0, 0.1636], ["Ga", 0.6667, 0.1667, 0.1636], ["Ga", 0.8333, 0.5, 0.1636], ["Ga", 0.0, 0.8333, 0.1636], ["Ga", 1.0, 0.3333, 0.1636], ["N", 0.0, 0.5, 0.1771], ["N", 0.1667, 0.8333, 0.1771], ["N", 0.0, 0.0, 0.1771], ["N", 0.1667, 0.3333, 0.1771], ["N", 0.3333, 0.6667, 0.1771], ["N", 0.3333, 0.1667, 0.1771], ["N", 0.5, 0.5, 0.1771], ["N", 0.6667, 0.8333, 0.1771], ["N", 0.5, 0.0, 0.1771], ["N", 0.6667, 0.3333, 0.1771], ["N", 0.8333, 0.6667, 0.1771], ["N", 0.8333, 0.1667, 0.1771], ["Ga", 0.0, 0.5, 0.2182], ["Ga", 0.1667, 0.8333, 0.2182], ["Ga", 0.0, 0.0, 0.2182], ["Ga", 0.1667, 0.3333, 0.2182], ["Ga", 0.3333, 0.6667, 0.2182], ["Ga", 0.3333, 0.1667, 0.2182], ["Ga", 0.5, 0.5, 0.2182], ["Ga", 0.6667, 0.8333, 0.2182], ["Ga", 0.5, 0.0, 0.2182], ["Ga", 0.6667, 0.3333, 0.2182], ["Ga", 0.8333, 0.6667, 0.2182], ["Ga", 0.8333, 0.1667, 0.2182], ["N", 0.1667, 0.6667, 0.2316], ["N", 0.3333, 1.0, 0.2316], ["N", 0.1667, 0.1667, 0.2316], ["N", 0.3333, 0.5, 0.2316], ["N", 0.5, 0.8333, 0.2316], ["N", 0.5, 0.3333, 0.2316], ["N", 0.6667, 0.6667, 0.2316], ["N", 0.8333, 1.0, 0.2316], ["N", 0.6667, 0.1667, 0.2316], ["N", 0.8333, 0.5, 0.2316], ["N", 0.0, 0.8333, 0.2316], ["N", 1.0, 0.3333, 0.2316], ["H", 0.3333, 1.0, 0.253], ["H", 0.1667, 0.1667, 0.253], ["H", 0.3333, 0.5, 0.253], ["H", 0.5, 0.8333, 0.253], ["H", 0.6667, 0.6667, 0.253], ["H", 0.6667, 0.1667, 0.253], ["H", 0.8333, 0.5, 0.253], ["H", 0.0, 0.8333, 0.253], ["H", 1.0, 0.3333, 0.253], ["N", 0.8519, 0.6723, 0.9581], ["N", 0.159, 0.629, 0.7701], ["B", 0.5641, 0.3138, 0.7437], ["O", 0.82, 0.2104, 0.963], ["B", 0.2677, 0.7474, 0.781], ["N", 0.1201, 0.659, 0.8423], ["N", 0.5263, 0.5709, 0.6314], ["O", 0.0377, 0.7852, 0.6727], ["N", 0.6163, 0.0632, 0.6735], ["O", 0.8602, 0.9763, 0.7497], ["N", 0.9818, 0.5002, 0.9622], ["N", 0.1934, 0.7542, 0.7168], ["B", 0.5939, 0.682, 0.7834], ["N", 0.6364, 0.8649, 0.8351], ["N", 0.4192, 0.7082, 0.722], ["N", 0.4009, 0.441, 0.7262], ["N", 0.39, 0.3338, 0.7996], ["N", 0.3418, 0.6754, 0.6298], ["B", 0.3659, 0.2042, 0.6536], ["N", 0.5014, 0.6889, 0.8633], ["B", 0.38, 0.2221, 0.7815], ["Si", 0.7641, 0.4335, 0.7902], ["O", 0.6026, 0.3231, 0.7154], ["Si", 0.7356, 0.1607, 0.7721], ["O", 0.2759, 0.3871, 0.8343], ["N", 0.6602, 0.9435, 0.7175], ["B", 0.2878, 0.2844, 0.8224], ["B", 0.2285, 0.4132, 0.8586], ["N", 0.1952, 0.1418, 0.8296], ["Si", 0.3395, 0.8384, 0.8923], ["Si", 0.1663, 0.7623, 0.6824], ["Si", 0.0804, 0.6346, 0.7417], ["N", 0.4166, 0.5704, 0.6716], ["N", 0.7432, 0.1464, 0.8443], ["Si", 0.699, 0.7165, 0.6394], ["N", 0.1819, 0.4172, 0.7014], ["N", 0.3157, 0.8278, 0.8064], ["B", 0.9013, 0.4708, 0.8973], ["N", 0.6908, 0.3721, 0.9571], ["B", 0.4805, 0.4834, 0.7958], ["O", 0.0229, 0.168, 0.7221], ["Si", 0.3715, 0.8491, 0.6352], ["Si", 0.6683, 0.1167, 0.6392], ["B", 0.2632, 0.8356, 0.9416], ["B", 0.5395, 0.8351, 0.8586], ["N", 0.8843, 0.4618, 0.8671], ["N", 0.4585, 0.2008, 0.6747], ["B", 0.1773, 0.5917, 0.8613], ["N", 0.1246, 0.4494, 0.8561], ["N", 0.5691, 0.4635, 0.6802], ["N", 0.9795, 0.4677, 0.7265], ["B", 0.351, 0.2952, 0.7307], ["B", 0.9104, 0.6682, 0.7683], ["N", 0.323, 0.081, 0.7937], ["Si", 0.0313, 0.0442, 0.9019], ["Si", 0.7471, 0.3106, 0.849], ["O", 0.0254, 0.164, 0.88], ["Si", 0.8508, 0.0729, 0.7236], ["B", 0.5282, 0.5383, 0.74], ["Si", 0.3638, 0.828, 0.7276], ["N", 0.144, 0.6008, 0.6728], ["O", 0.0146, 0.4999, 0.6248], ["O", 0.2589, 0.2074, 0.7107], ["B", 0.1777, 0.0932, 0.9469], ["Si", 0.0499, 0.4512, 0.6954], ["N", 0.7136, 0.2926, 0.6302], ["N", 0.5471, 0.6227, 0.8115], ["N", 0.2723, 0.6632, 0.885], ["N", 0.2938, 0.0937, 0.6328], ["N", 0.3494, 0.3266, 0.6505], ["B", 0.432, 0.6198, 0.6442], ["N", 0.1729, 0.1309, 0.9215], ["Si", 0.1658, 0.5416, 0.6415], ["Si", 0.8808, 0.685, 0.66], ["O", 0.8549, 0.5276, 0.6639], ["Si", 0.4151, 0.9926, 0.7879], ["B", 0.8006, 0.2094, 0.908], ["B", 0.2029, 0.7929, 0.8263], ["B", 0.2111, 0.3072, 0.649], ["B", 0.9762, 0.602, 0.8541], ["O", 0.9197, 0.0433, 0.8302], ["N", 0.834, 0.0581, 0.6857], ["N", 0.6725, 0.6237, 0.9207], ["B", 0.8918, 0.3455, 0.7445], ["O", 0.304, 0.4313, 0.8828], ["O", 0.9601, 0.5994, 0.9124], ["N", 0.4871, 0.9203, 0.8705], ["N", 0.5712, 0.1067, 0.7773], ["O", 0.6673, 0.3891, 0.7616], ["O", 0.7178, 0.8312, 0.9602], ["N", 0.1692, 0.9017, 0.8307], ["B", 0.2289, 0.0393, 0.8182], ["N", 0.5416, 0.5496, 0.769], ["O", 0.9034, 0.9142, 0.9205], ["O", 0.9759, 0.7067, 0.7444], ["O", 0.1876, 0.4048, 0.6317], ["N", 0.8297, 0.1329, 0.6303], ["N", 0.7801, 0.0538, 0.7897], ["N", 0.5189, 0.9881, 0.6231], ["B", 0.5347, 0.584, 0.9336], ["B", 0.6502, 0.608, 0.6931], ["N", 0.0391, 0.9622, 0.8725], ["B", 0.6898, 0.0101, 0.6904], ["N", 0.6272, 0.6477, 0.7205], ["O", 0.2131, 0.8685, 0.8845], ["O", 0.367, 0.8615, 0.7611], ["B", 0.766, 0.9454, 0.771], ["Si", 0.4643, 0.0528, 0.6845], ["N", 0.2184, 0.8361, 0.6225], ["Si", 0.6807, 0.5173, 0.9481], ["Si", 0.3525, 0.5435, 0.7062], ["Si", 0.6013, 0.7861, 0.7312], ["N", 0.3187, 0.9107, 0.6659], ["O", 0.4407, 0.6141, 0.9219], ["N", 0.0936, 0.2029, 0.664], ["Si", 0.9906, 0.6409, 0.9461], ["N", 0.5245, 0.505, 0.959], ["O", 0.6184, 0.2282, 0.8728], ["N", 0.418, 0.2484, 0.7512], ["Si", 0.7673, 0.0301, 0.8257], ["O", 0.856, 0.3522, 0.7739], ["N", 0.9369, 0.3378, 0.67], ["N", 0.7505, 0.712, 0.6736], ["Si", 0.1413, 0.2438, 0.7], ["N", 0.6406, 0.8062, 0.7675], ["O", 0.4356, 0.9876, 0.7154], ["N", 0.7265, 0.0795, 0.9013], ["N", 0.8594, 0.3478, 0.9148], ["Si", 0.8626, 0.4043, 0.6478], ["Si", 0.6328, 0.0856, 0.8737], ["N", 0.3755, 0.878, 0.9268], ["O", 0.6793, 0.8393, 0.6264], ["N", 0.8181, 0.1999, 0.7388], ["B", 0.2599, 0.9569, 0.6396], ["B", 0.4678, 0.4684, 0.66], ["Si", 0.0909, 0.8532, 0.8633], ["Si", 0.8365, 0.3535, 0.9506], ["Si", 0.0458, 0.0875, 0.8516], ["B", 0.5455, 0.3322, 0.6905], ["N", 0.8404, 0.7078, 0.6264], ["O", 0.9449, 0.7034, 0.8598], ["N", 0.7073, 0.3574, 0.8197], ["N", 0.143, 0.785, 0.9566], ["B", 0.5672, 0.7088, 0.8357], ["N", 0.8468, 0.6101, 0.7911], ["Si", 0.3838, 0.5973, 0.8896], ["Si", 0.9242, 0.1758, 0.6608], ["Si", 0.7921, 0.7794, 0.9378], ["N", 0.1761, 0.0524, 0.9736]]}, "structure_after_r2scan": {"lattice_angstrom": [[9.567, 5.524, 0.0], [-9.567, 5.524, 0.0], [0.0, 0.0, 47.615]], "sites_fractional": [["Ga", 0.9963, 0.4972, 0.5854], ["Ga", 0.1691, 0.8311, 0.5853], ["Ga", 0.9973, 0.9948, 0.5876], ["Ga", 0.1665, 0.3359, 0.5879], ["Ga", 0.335, 0.6654, 0.587], ["Ga", 0.3261, 0.1533, 0.5939], ["Ga", 0.5025, 0.5029, 0.5926], ["Ga", 0.6662, 0.8329, 0.5884], ["Ga", 0.5004, 0.9987, 0.585], ["Ga", 0.6685, 0.3248, 0.5928], ["Ga", 0.8343, 0.6679, 0.5892], ["Ga", 0.8335, 0.1596, 0.5916], ["N", 0.1664, 0.6598, 0.574], ["N", 0.3346, 0.0031, 0.5736], ["N", 0.1673, 0.1676, 0.578], ["N", 0.3348, 0.4976, 0.5764], ["N", 0.4991, 0.8281, 0.574], ["N", 0.4975, 0.3285, 0.5809], ["N", 0.6649, 0.6636, 0.5753], ["N", 0.8335, 0.9976, 0.5752], ["N", 0.6718, 0.1654, 0.5751], ["N", 0.8285, 0.4965, 0.5764], ["N", 0.0018, 0.8319, 0.5747], ["N", 0.9978, 0.3283, 0.5762], ["Ga", 0.1671, 0.666, 0.5334], ["Ga", 0.334, 0.0019, 0.5337], ["Ga", 0.168, 0.1668, 0.5352], ["Ga", 0.3347, 0.4999, 0.5347], ["Ga", 0.5004, 0.8327, 0.5336], ["Ga", 0.4996, 0.3323, 0.5371], ["Ga", 0.6659, 0.6659, 0.5349], ["Ga", 0.8328, 1.0, 0.5344], ["Ga", 0.6684, 0.1677, 0.5347], ["Ga", 0.8309, 0.4993, 0.5349], ["Ga", 0.9994, 0.8328, 0.5339], ["Ga", 0.9988, 0.3313, 0.5345], ["N", 0.0, 0.5, 0.5213], ["N", 0.1667, 0.8333, 0.5213], ["N", 0.0, 0.0, 0.5213], ["N", 0.1667, 0.3333, 0.5213], ["N", 0.3333, 0.6667, 0.5213], ["N", 0.3333, 0.1667, 0.5213], ["N", 0.5, 0.5, 0.5213], ["N", 0.6667, 0.8333, 0.5213], ["N", 0.5, 0.0, 0.5213], ["N", 0.6667, 0.3333, 0.5213], ["N", 0.8333, 0.6667, 0.5213], ["N", 0.8333, 0.1667, 0.5213], ["Ga", 0.0, 0.5, 0.4802], ["Ga", 0.1667, 0.8333, 0.4802], ["Ga", 0.0, 0.0, 0.4802], ["Ga", 0.1667, 0.3333, 0.4802], ["Ga", 0.3333, 0.6667, 0.4802], ["Ga", 0.3333, 0.1667, 0.4802], ["Ga", 0.5, 0.5, 0.4802], ["Ga", 0.6667, 0.8333, 0.4802], ["Ga", 0.5, 0.0, 0.4802], ["Ga", 0.6667, 0.3333, 0.4802], ["Ga", 0.8333, 0.6667, 0.4802], ["Ga", 0.8333, 0.1667, 0.4802], ["N", 0.1667, 0.6667, 0.4667], ["N", 0.3333, 1.0, 0.4667], ["N", 0.1667, 0.1667, 0.4667], ["N", 0.3333, 0.5, 0.4667], ["N", 0.5, 0.8333, 0.4667], ["N", 0.5, 0.3333, 0.4667], ["N", 0.6667, 0.6667, 0.4667], ["N", 0.8333, 1.0, 0.4667], ["N", 0.6667, 0.1667, 0.4667], ["N", 0.8333, 0.5, 0.4667], ["N", 0.0, 0.8333, 0.4667], ["N", 1.0, 0.3333, 0.4667], ["Ga", 0.1667, 0.6667, 0.4256], ["Ga", 0.3333, 1.0, 0.4256], ["Ga", 0.1667, 0.1667, 0.4256], ["Ga", 0.3333, 0.5, 0.4256], ["Ga", 0.5, 0.8333, 0.4256], ["Ga", 0.5, 0.3333, 0.4256], ["Ga", 0.6667, 0.6667, 0.4256], ["Ga", 0.8333, 1.0, 0.4256], ["Ga", 0.6667, 0.1667, 0.4256], ["Ga", 0.8333, 0.5, 0.4256], ["Ga", 0.0, 0.8333, 0.4256], ["Ga", 1.0, 0.3333, 0.4256], ["N", 0.0, 0.5, 0.4122], ["N", 0.1667, 0.8333, 0.4122], ["N", 0.0, 0.0, 0.4122], ["N", 0.1667, 0.3333, 0.4122], ["N", 0.3333, 0.6667, 0.4122], ["N", 0.3333, 0.1667, 0.4122], ["N", 0.5, 0.5, 0.4122], ["N", 0.6667, 0.8333, 0.4122], ["N", 0.5, 0.0, 0.4122], ["N", 0.6667, 0.3333, 0.4122], ["N", 0.8333, 0.6667, 0.4122], ["N", 0.8333, 0.1667, 0.4122], ["Ga", 0.0, 0.5, 0.3711], ["Ga", 0.1667, 0.8333, 0.3711], ["Ga", 0.0, 0.0, 0.3711], ["Ga", 0.1667, 0.3333, 0.3711], ["Ga", 0.3333, 0.6667, 0.3711], ["Ga", 0.3333, 0.1667, 0.3711], ["Ga", 0.5, 0.5, 0.3711], ["Ga", 0.6667, 0.8333, 0.3711], ["Ga", 0.5, 0.0, 0.3711], ["Ga", 0.6667, 0.3333, 0.3711], ["Ga", 0.8333, 0.6667, 0.3711], ["Ga", 0.8333, 0.1667, 0.3711], ["N", 0.1667, 0.6667, 0.3576], ["N", 0.3333, 1.0, 0.3576], ["N", 0.1667, 0.1667, 0.3576], ["N", 0.3333, 0.5, 0.3576], ["N", 0.5, 0.8333, 0.3576], ["N", 0.5, 0.3333, 0.3576], ["N", 0.6667, 0.6667, 0.3576], ["N", 0.8333, 1.0, 0.3576], ["N", 0.6667, 0.1667, 0.3576], ["N", 0.8333, 0.5, 0.3576], ["N", 0.0, 0.8333, 0.3576], ["N", 1.0, 0.3333, 0.3576], ["H", 0.3333, 1.0, 0.3362], ["H", 0.1667, 0.1667, 0.3362], ["H", 0.3333, 0.5, 0.3362], ["H", 0.5, 0.8333, 0.3362], ["H", 0.6667, 0.6667, 0.3362], ["H", 0.6667, 0.1667, 0.3362], ["H", 0.8333, 0.5, 0.3362], ["H", 0.0, 0.8333, 0.3362], ["H", 1.0, 0.3333, 0.3362], ["Ga", 0.9984, 0.5045, 0.0011], ["Ga", 0.1624, 0.8381, 0.9965], ["Ga", 0.0212, 0.0115, 0.0001], ["Ga", 0.1648, 0.3382, 0.007], ["Ga", 0.3333, 0.6728, 0.0034], ["Ga", 0.3204, 0.1627, 0.9997], ["Ga", 0.4983, 0.4986, 0.9981], ["Ga", 0.6788, 0.8336, 0.9973], ["Ga", 0.5017, 0.0036, 0.0039], ["Ga", 0.6641, 0.3379, 0.9981], ["Ga", 0.8354, 0.67, 0.0001], ["Ga", 0.834, 0.1705, 0.9996], ["N", 0.1681, 0.673, 0.0135], ["N", 0.3319, 0.9977, 0.0126], ["N", 0.1694, 0.1793, 0.0178], ["N", 0.3356, 0.5062, 0.0127], ["N", 0.5086, 0.8369, 0.0112], ["N", 0.493, 0.3282, 0.0122], ["N", 0.6659, 0.6652, 0.0134], ["N", 0.8429, 0.0058, 0.0111], ["N", 0.6657, 0.1706, 0.0134], ["N", 0.8298, 0.5019, 0.0147], ["N", 0.0013, 0.8359, 0.0136], ["N", 0.9987, 0.3377, 0.0145], ["Ga", 0.1656, 0.6677, 0.0546], ["Ga", 0.3315, 0.999, 0.0544], ["Ga", 0.1667, 0.1667, 0.057], ["Ga", 0.3356, 0.501, 0.0553], ["Ga", 0.5029, 0.8341, 0.0547], ["Ga", 0.4993, 0.3323, 0.0535], ["Ga", 0.6672, 0.6664, 0.054], ["Ga", 0.8353, 0.0008, 0.0533], ["Ga", 0.6674, 0.169, 0.0547], ["Ga", 0.832, 0.5004, 0.0546], ["Ga", 0.9998, 0.8327, 0.0543], ["Ga", 0.9985, 0.3338, 0.0555], ["N", 0.0, 0.5, 0.068], ["N", 0.1667, 0.8333, 0.068], ["N", 0.0, 0.0, 0.068], ["N", 0.1667, 0.3333, 0.068], ["N", 0.3333, 0.6667, 0.068], ["N", 0.3333, 0.1667, 0.068], ["N", 0.5, 0.5, 0.068], ["N", 0.6667, 0.8333, 0.068], ["N", 0.5, 0.0, 0.068], ["N", 0.6667, 0.3333, 0.068], ["N", 0.8333, 0.6667, 0.068], ["N", 0.8333, 0.1667, 0.068], ["Ga", 0.0, 0.5, 0.1091], ["Ga", 0.1667, 0.8333, 0.1091], ["Ga", 0.0, 0.0, 0.1091], ["Ga", 0.1667, 0.3333, 0.1091], ["Ga", 0.3333, 0.6667, 0.1091], ["Ga", 0.3333, 0.1667, 0.1091], ["Ga", 0.5, 0.5, 0.1091], ["Ga", 0.6667, 0.8333, 0.1091], ["Ga", 0.5, 0.0, 0.1091], ["Ga", 0.6667, 0.3333, 0.1091], ["Ga", 0.8333, 0.6667, 0.1091], ["Ga", 0.8333, 0.1667, 0.1091], ["N", 0.1667, 0.6667, 0.1225], ["N", 0.3333, 1.0, 0.1225], ["N", 0.1667, 0.1667, 0.1225], ["N", 0.3333, 0.5, 0.1225], ["N", 0.5, 0.8333, 0.1225], ["N", 0.5, 0.3333, 0.1225], ["N", 0.6667, 0.6667, 0.1225], ["N", 0.8333, 1.0, 0.1225], ["N", 0.6667, 0.1667, 0.1225], ["N", 0.8333, 0.5, 0.1225], ["N", 0.0, 0.8333, 0.1225], ["N", 1.0, 0.3333, 0.1225], ["Ga", 0.1667, 0.6667, 0.1636], ["Ga", 0.3333, 1.0, 0.1636], ["Ga", 0.1667, 0.1667, 0.1636], ["Ga", 0.3333, 0.5, 0.1636], ["Ga", 0.5, 0.8333, 0.1636], ["Ga", 0.5, 0.3333, 0.1636], ["Ga", 0.6667, 0.6667, 0.1636], ["Ga", 0.8333, 1.0, 0.1636], ["Ga", 0.6667, 0.1667, 0.1636], ["Ga", 0.8333, 0.5, 0.1636], ["Ga", 0.0, 0.8333, 0.1636], ["Ga", 1.0, 0.3333, 0.1636], ["N", 0.0, 0.5, 0.1771], ["N", 0.1667, 0.8333, 0.1771], ["N", 0.0, 0.0, 0.1771], ["N", 0.1667, 0.3333, 0.1771], ["N", 0.3333, 0.6667, 0.1771], ["N", 0.3333, 0.1667, 0.1771], ["N", 0.5, 0.5, 0.1771], ["N", 0.6667, 0.8333, 0.1771], ["N", 0.5, 0.0, 0.1771], ["N", 0.6667, 0.3333, 0.1771], ["N", 0.8333, 0.6667, 0.1771], ["N", 0.8333, 0.1667, 0.1771], ["Ga", 0.0, 0.5, 0.2182], ["Ga", 0.1667, 0.8333, 0.2182], ["Ga", 0.0, 0.0, 0.2182], ["Ga", 0.1667, 0.3333, 0.2182], ["Ga", 0.3333, 0.6667, 0.2182], ["Ga", 0.3333, 0.1667, 0.2182], ["Ga", 0.5, 0.5, 0.2182], ["Ga", 0.6667, 0.8333, 0.2182], ["Ga", 0.5, 0.0, 0.2182], ["Ga", 0.6667, 0.3333, 0.2182], ["Ga", 0.8333, 0.6667, 0.2182], ["Ga", 0.8333, 0.1667, 0.2182], ["N", 0.1667, 0.6667, 0.2316], ["N", 0.3333, 1.0, 0.2316], ["N", 0.1667, 0.1667, 0.2316], ["N", 0.3333, 0.5, 0.2316], ["N", 0.5, 0.8333, 0.2316], ["N", 0.5, 0.3333, 0.2316], ["N", 0.6667, 0.6667, 0.2316], ["N", 0.8333, 1.0, 0.2316], ["N", 0.6667, 0.1667, 0.2316], ["N", 0.8333, 0.5, 0.2316], ["N", 0.0, 0.8333, 0.2316], ["N", 1.0, 0.3333, 0.2316], ["H", 0.3333, 1.0, 0.253], ["H", 0.1667, 0.1667, 0.253], ["H", 0.3333, 0.5, 0.253], ["H", 0.5, 0.8333, 0.253], ["H", 0.6667, 0.6667, 0.253], ["H", 0.6667, 0.1667, 0.253], ["H", 0.8333, 0.5, 0.253], ["H", 0.0, 0.8333, 0.253], ["H", 1.0, 0.3333, 0.253], ["N", 0.8447, 0.6694, 0.9585], ["N", 0.1412, 0.6289, 0.7719], ["B", 0.5481, 0.3061, 0.7453], ["O", 0.8237, 0.2129, 0.9636], ["B", 0.252, 0.7461, 0.7825], ["N", 0.1131, 0.6597, 0.8448], ["N", 0.5125, 0.5653, 0.6322], ["O", 0.0223, 0.7775, 0.6735], ["N", 0.6013, 0.0583, 0.6745], ["O", 0.8419, 0.9656, 0.7504], ["N", 0.9798, 0.5016, 0.9625], ["N", 0.1743, 0.7505, 0.7182], ["B", 0.5766, 0.6753, 0.7845], ["N", 0.625, 0.8591, 0.8364], ["N", 0.4, 0.7016, 0.7235], ["N", 0.3834, 0.4372, 0.7283], ["N", 0.3714, 0.3311, 0.801], ["N", 0.3289, 0.6698, 0.6308], ["B", 0.352, 0.1985, 0.6545], ["N", 0.5, 0.683, 0.8654], ["B", 0.3671, 0.22, 0.7833], ["Si", 0.7501, 0.4211, 0.7914], ["O", 0.5846, 0.3139, 0.7169], ["Si", 0.7278, 0.1535, 0.7738], ["O", 0.2146, 0.3669, 0.83], ["N", 0.6439, 0.9367, 0.7183], ["B", 0.2601, 0.279, 0.8214], ["B", 0.1991, 0.4028, 0.8563], ["N", 0.1839, 0.1384, 0.8308], ["Si", 0.3411, 0.8315, 0.8951], ["Si", 0.1509, 0.7558, 0.6836], ["Si", 0.0619, 0.6288, 0.7431], ["N", 0.3999, 0.5639, 0.6725], ["N", 0.7416, 0.1406, 0.8462], ["Si", 0.6851, 0.7079, 0.6402], ["N", 0.1657, 0.4082, 0.7025], ["N", 0.3055, 0.8248, 0.808], ["B", 0.8919, 0.4695, 0.8975], ["N", 0.6905, 0.369, 0.9579], ["B", 0.4649, 0.4798, 0.7967], ["O", 0.0079, 0.1542, 0.7228], ["Si", 0.3584, 0.8439, 0.6361], ["Si", 0.6545, 0.1117, 0.6403], ["B", 0.2587, 0.8264, 0.9432], ["B", 0.5355, 0.8286, 0.8607], ["N", 0.87, 0.4646, 0.8677], ["N", 0.4424, 0.1939, 0.6759], ["B", 0.1675, 0.5926, 0.8637], ["N", 0.1025, 0.4477, 0.8608], ["N", 0.551, 0.4555, 0.6818], ["N", 0.9658, 0.461, 0.7279], ["B", 0.337, 0.2919, 0.7323], ["B", 0.89, 0.6538, 0.7711], ["N", 0.3167, 0.0807, 0.7961], ["Si", 0.0062, 0.0503, 0.9032], ["Si", 0.74, 0.304, 0.8502], ["O", 0.9983, 0.1555, 0.8786], ["Si", 0.8357, 0.0635, 0.7245], ["B", 0.5127, 0.5327, 0.7413], ["Si", 0.345, 0.822, 0.7289], ["N", 0.1311, 0.5952, 0.6741], ["O", 0.0029, 0.4969, 0.6257], ["O", 0.2483, 0.2041, 0.7117], ["B", 0.1481, 0.1075, 0.9491], ["Si", 0.0354, 0.4444, 0.6966], ["N", 0.7017, 0.2882, 0.631], ["N", 0.5302, 0.6166, 0.8127], ["N", 0.2687, 0.6566, 0.8866], ["N", 0.2823, 0.0886, 0.6333], ["N", 0.334, 0.3199, 0.6515], ["B", 0.4177, 0.613, 0.6452], ["N", 0.1062, 0.155, 0.9289], ["Si", 0.1532, 0.5358, 0.6429], ["Si", 0.8652, 0.6765, 0.6611], ["O", 0.8411, 0.52, 0.6656], ["Si", 0.4046, 0.9895, 0.7893], ["B", 0.8027, 0.2091, 0.9084], ["B", 0.1986, 0.7951, 0.8288], ["B", 0.196, 0.2996, 0.6499], ["B", 0.9682, 0.6077, 0.8562], ["O", 0.9024, 0.0112, 0.8326], ["N", 0.8182, 0.0526, 0.6866], ["N", 0.6607, 0.6111, 0.9213], ["B", 0.8793, 0.3377, 0.7457], ["O", 0.2911, 0.4191, 0.8778], ["O", 0.9489, 0.5962, 0.9135], ["N", 0.4874, 0.9153, 0.8738], ["N", 0.5637, 0.1014, 0.7798], ["O", 0.6529, 0.3809, 0.7633], ["O", 0.705, 0.82, 0.9603], ["N", 0.1721, 0.9066, 0.835], ["B", 0.2253, 0.0401, 0.8208], ["N", 0.5316, 0.5444, 0.7702], ["O", 0.8816, 0.9027, 0.9187], ["O", 0.9496, 0.6909, 0.7466], ["O", 0.1715, 0.3975, 0.6327], ["N", 0.8155, 0.127, 0.6311], ["N", 0.775, 0.0484, 0.7914], ["N", 0.5064, 0.9827, 0.624], ["B", 0.5194, 0.5625, 0.9333], ["B", 0.6324, 0.6, 0.6945], ["N", 0.0617, 0.983, 0.8777], ["B", 0.6742, 0.0045, 0.6915], ["N", 0.61, 0.6424, 0.7215], ["O", 0.2152, 0.8653, 0.8892], ["O", 0.3506, 0.8602, 0.7623], ["B", 0.7507, 0.9366, 0.7721], ["Si", 0.4489, 0.0469, 0.6856], ["N", 0.2072, 0.8313, 0.6228], ["Si", 0.6757, 0.5109, 0.9485], ["Si", 0.3362, 0.5369, 0.7076], ["Si", 0.5836, 0.7798, 0.7325], ["N", 0.3036, 0.9044, 0.6667], ["O", 0.4178, 0.5782, 0.9214], ["N", 0.0795, 0.1962, 0.665], ["Si", 0.985, 0.641, 0.9463], ["N", 0.516, 0.4902, 0.9597], ["O", 0.6195, 0.2225, 0.8756], ["N", 0.4032, 0.2452, 0.7531], ["Si", 0.7601, 0.02, 0.8269], ["O", 0.8436, 0.3436, 0.7757], ["N", 0.9237, 0.332, 0.6708], ["N", 0.7339, 0.7017, 0.6744], ["Si", 0.1272, 0.235, 0.7011], ["N", 0.6218, 0.8008, 0.7689], ["O", 0.419, 0.9812, 0.7163], ["N", 0.7272, 0.0765, 0.9041], ["N", 0.8601, 0.3481, 0.9148], ["Si", 0.8501, 0.3991, 0.6489], ["Si", 0.6345, 0.08, 0.8759], ["N", 0.3749, 0.8605, 0.9304], ["O", 0.6704, 0.8334, 0.6269], ["N", 0.8073, 0.1923, 0.7403], ["B", 0.2471, 0.9515, 0.64], ["B", 0.452, 0.4609, 0.6614], ["Si", 0.099, 0.8633, 0.8678], ["Si", 0.8374, 0.3531, 0.9503], ["Si", 0.0369, 0.0788, 0.8525], ["B", 0.528, 0.3247, 0.6921], ["N", 0.8258, 0.6968, 0.6273], ["O", 0.9497, 0.7149, 0.8647], ["N", 0.6878, 0.3401, 0.8209], ["N", 0.1367, 0.786, 0.9573], ["B", 0.5557, 0.7034, 0.8367], ["N", 0.836, 0.5965, 0.7948], ["Si", 0.373, 0.5809, 0.8885], ["Si", 0.9103, 0.1692, 0.6617], ["Si", 0.7776, 0.7703, 0.9369], ["N", 0.176, 0.0575, 0.9726]]}, "definitions": "The barrier for holes is the channel's valence edge less the insulator's, and that for electrons is the insulator's conduction edge less the channel's. By our own rule, the glass's valence edge passes over one filled level for every 20 anions, which in oxides usually puts it 0.2 to 0.7 eV under the highest, and with nitrogen can put it further. Its conduction edge passes over up to as many empty levels that are spread over fewer than ten atoms.", "run_times": ["r²SCAN and HSE06 on the channel's crystal (4 atoms): 11 s on 16 vCPUs (Intel Xeon).", "melt, quench and vibrations of the glass with PET-MAD, 6 runs (138 atoms): 3,521 to 3,657 s each on 4 vCPUs (AMD EPYC).", "r²SCAN relaxation of the glass in the DFT code, with no result, 2 runs: 239 to 408 s each on 16 vCPUs (AMD EPYC, Intel Xeon).", "r²SCAN relaxation of the glass in the DFT code, 4 runs (138 atoms): 131 to 384 s each on 16 vCPUs (AMD EPYC, Intel Xeon).", "levels of the glass in the DFT code, once with HSE06 and twice with dielectric-dependent PBE0, 4 runs (138 atoms): 196 to 480 s each on 16 vCPUs (AMD EPYC, Intel Xeon).", "melt and quench of the insulator on the channel with PET-MAD, 10 runs (317 atoms): 929 to 4,450 s each on 16 vCPUs (AMD EPYC, Intel Xeon).", "r²SCAN relaxation of the stack in the DFT code, 10 runs (407 atoms): 324 to 1,122 s each on 16 vCPUs (AMD EPYC, Intel Xeon)."]}